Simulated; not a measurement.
{"formula": "LiN3", "space_group": "C2/m", "property": "Seebeck coefficient against doping and temperature", "of": {"carriers": "holes"}, "method": {"name": "Boltzmann equation at a constant relaxation time, on HSE06's bands with spin–orbit coupling, as our own script fitted them to its levels and r²SCAN's", "program": "The DFT code and BoltzTraP2 26.3.1", "known_error": "In our only tests with gaps over 1 eV in r²SCAN, on three oxides and TiCoSb, whose gaps reach 2.2 eV, it fell short of all 14 measured coefficients, typically by a third."}, "notes": ["BoltzTraP2 interpolated the bands from 565 k-points that symmetry leaves distinct, and misses further points near the edges by about 1 meV.", "Each mass is that of one parabolic band with as many holes and the same conductivity or Seebeck coefficient.", "The values without an axis are for grains of all orientations side by side. In so low a symmetry the axes are the conductivity's principal ones, which are found anew at each doping and temperature.", "While one sign of carrier conducts, the coefficient depends on how the relaxation time changes with energy, and not on its length. The second set of values has scattering in proportion to the density of states, which in doped crystals missed measurements by more, nearly always falling short, and sometimes had the wrong sign.", "Doping only moves the Fermi level in the static crystal's bands, which is crude at 10²¹ per cm³. Phonon drag and polarons are left out, and whether the crystal can be so doped or so heated isn't calculated.", "The remaining notes are on the crystal's structure and ground state.", "r²SCAN makes azides too stable beside N₂. So an azide can seem stable though the real one would release energy by giving off N₂.", "The gap in r²SCAN is typically 20 to 30% too narrow, by our tests."], "caution": "Some of these results are doubtful; see the notes after them.", "values": {"net_doping_per_cm3": [1e+18, 1e+19, 1e+20, 1e+21], "seebeck_coefficient_microvolt_per_K": {"300 K": [640, 442, 247, 89], "600 K": [742, 544, 348, 175], "900 K": [816, 618, 421, 237]}, "seebeck_coefficient_with_scattering_by_density_of_states_microvolt_per_K": {"300 K": [597, 399, 206, 41], "600 K": [674, 476, 280, 97], "900 K": [732, 534, 337, 152]}, "seebeck_coefficient_by_axis_microvolt_per_K": {"best conducting": {"300 K": [638, 440, 246, 82], "600 K": [730, 532, 336, 158], "900 K": [796, 598, 401, 216]}, "second": {"300 K": [634, 436, 242, 85], "600 K": [736, 538, 342, 169], "900 K": [808, 610, 413, 230]}, "third": {"300 K": [690, 493, 297, 150], "600 K": [845, 647, 451, 266], "900 K": [907, 709, 510, 312]}}, "conductivity_over_relaxation_time_1e18_per_ohm_m_s": {"300 K": [0.015, 0.14, 1.4, 13], "600 K": [0.013, 0.13, 1.3, 12], "900 K": [0.012, 0.12, 1.1, 11]}, "conductivity_over_relaxation_time_by_axis_1e18_per_ohm_m_s": {"best conducting": {"300 K": [0.026, 0.26, 2.6, 22], "600 K": [0.022, 0.22, 2.2, 19], "900 K": [0.018, 0.18, 1.8, 17]}, "second": {"300 K": [0.016, 0.16, 1.5, 13], "600 K": [0.013, 0.13, 1.3, 12], "900 K": [0.011, 0.11, 1.1, 11]}, "third": {"300 K": [0.0021, 0.021, 0.22, 3.1], "600 K": [0.0035, 0.035, 0.36, 4.4], "900 K": [0.005, 0.05, 0.51, 5.6]}}, "fermi_level_below_the_valence_band_top_eV": {"300 K": [-0.13, -0.07, -0.01, 0.1], "600 K": [-0.32, -0.2, -0.08, 0.07], "900 K": [-0.53, -0.36, -0.18, 0.02]}, "conductivity_mass_in_electron_masses": {"300 K": [1.9, 1.9, 2.0, 2.2], "600 K": [2.2, 2.2, 2.2, 2.4], "900 K": [2.4, 2.4, 2.5, 2.6]}, "seebeck_mass_in_electron_masses": {"300 K": [3.1, 3.1, 3.1, 3.1], "600 K": [3.4, 3.4, 3.5, 3.9], "900 K": [4.1, 4.1, 4.1, 4.4]}, "highest_power_factor_over_relaxation_time_1e10_W_per_m_K2_s": {"300 K": 11, "600 K": 36, "900 K": 62}, "doping_at_that_power_factor_per_cm3": {"300 K": 4e+20, "600 K": 1e+21, "900 K": 1e+21}, "seebeck_coefficient_at_that_power_factor_microvolt_per_K": {"300 K": 144, "600 K": 175, "900 K": 237}, "gap_of_these_bands_eV": 5.02}, "structure": {"cell": {"a": 5.541, "b": 3.296, "c": 4.849, "beta": 105.03}, "sites": [["Li", "2a", 0, 0, 0], ["N", "2d", 0, 0.5, 0.5], ["N", "4i", 0.3849, 0, 0.2605]], "relaxed_in": "r²SCAN", "starting_structure": "a calculated one from the Materials Project"}, "ground_state": {"method": "r²SCAN", "program": "dft", "energy_above_hull_meV_per_atom": 52, "magnetic_order": "none"}, "notes_on_the_results": {"notes": ["The bands are r²SCAN's, corrected by a fit to HSE06's own levels at 92 k-points. Near the edges the fit misses a point that is left out of it by about 1 meV, on average.", "The bands have a gap of 5.02 eV, against a gap of 4.14 eV in r²SCAN with spin–orbit coupling.", "Within 0.3 eV of their top, the valence bands have maxima at the zone-boundary point k = (0, 0, 0.5) (one valley) and at the zone-boundary point k = (0, 0, 0.5) (one valley, 0.20 eV lower). Here k is in the reciprocal axes of the conventional cell. Valleys with a barrier of under 15 meV between them count as one.", "The highest power factor is sought among the dopings of 10¹⁷ to 10²¹ per cm³ that give the coefficient the carriers' own sign, and leave the Fermi level within 0.5 eV of the gap. At 600 and 900 K it is still rising at one of those limits."]}, "run_times": {"this_property": ["r²SCAN+SOC single point with band energies, 2 runs (4 atoms, 196 k-points): 7 s (bands at 277 k-points) and 9 s (bands at 270 k-points) on 16 vCPUs (Intel Xeon).", "r²SCAN+SOC single point with band energies, 3 runs (4 atoms, 196 k-points): from 9 s (bands at 44 k-points) to 9 s (bands at 32 k-points) on 4 vCPUs (Intel Xeon), summing to 27 s.", "Gaussian-process model of a hybrid's correction to the bands, 3 runs: 1 s each on 4 vCPUs, summing to 3 s.", "HSE06+SOC single point with band energies, 2 runs (4 atoms, 147 k-points, light settings): 13 s (bands at 20 k-points) and 16 s (bands at 28 k-points) on 16 vCPUs (Intel Xeon).", "BoltzTraP2, band interpolation and Boltzmann transport (4 atoms, 4 bands, 565 irreducible k-points): 27 s on 4 vCPUs (AMD EPYC).", "BoltzTraP2, band interpolation and search for valleys (4 atoms, 4 bands, 565 irreducible k-points): 21 s on 4 vCPUs (AMD EPYC).", "Together these used 17 vCPU-minutes."]}}